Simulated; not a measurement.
{"formula": "La2ZnPtO6", "space_group": "P2_1/c", "property": "pair of antisites", "of": {"defect": "Pt and Zn on each other's sites", "charge": 0}, "method": {"name": "r²SCAN supercell, relaxed in a fixed cell", "program": "dft", "known_error": "It wasn't checked against measurement; in our tests larger cells changed it by up to 0.52 eV, and may change it by more where the two atoms aren't neighbours or leave their sites."}, "notes": ["Two nearby atoms of unlike elements, from among La, Pt and Zn, were exchanged in a supercell of 80 atoms that repeats every 11.2 Å, and all atoms were relaxed in the fixed cell.", "Only the neutral defect was calculated, though in a crystal with a gap a charged one may cost less.", "The values leave out spin–orbit coupling.", "The remaining notes are on the crystal's structure and ground state.", "The gap of an oxide of Zn, Cd, In or tetravalent Sn in r²SCAN is often half the real one."], "values": {"energy_to_exchange_two_nearby_atoms_eV": 1.33}, "structure": {"cell": {"a": 5.591, "b": 5.7, "c": 9.703, "beta": 125.19}, "sites": [["La", "4e", 0.2607, 0.0494, 0.7495], ["Zn", "2a", 0, 0, 0], ["Pt", "2d", 0.5, 0, 0.5], ["O", "4e", 0.1648, 0.0213, 0.2525], ["O", "4e", 0.2553, 0.7037, 0.0464], ["O", "4e", 0.3462, 0.2106, 0.0475]], "relaxed_in": "r²SCAN", "starting_structure": "a calculated one from the Open Quantum Materials Database"}, "ground_state": {"method": "r²SCAN", "program": "dft", "energy_above_hull_meV_per_atom": 0, "magnetic_order": "none"}, "notes_on_the_results": {"notes": ["The cheapest pair is Pt–Zn (3.99 Å), whose exchange takes 1.33 eV.", "The mean distance to the atoms that were nearest to each site goes from 2.03 to 2.10 Å with Zn on Pt's site (6 O, which end at 2.05 to 2.24 Å) and from 2.08 to 2.04 Å with Pt on Zn's site (6 O).", "The crystal's gap in r²SCAN is 2.10 eV, and the swap leaves 2.0 empty states in it, about 1.5 eV above the valence band, and 2.0 empty states in it, about 1.8 eV above the valence band.", "A learned potential (PET-OMat) gave DFT its first guesses, and found no other low minimum by pushing the atoms around this pair, leaving aside any in which it goes back. Also relaxed: Pt–Zn (3.96 Å), 0.03 eV higher. Further pairs were relaxed only with that potential, which puts La–Zn (3.24 Å), La–Zn (3.49 Å), La–Zn (3.70 Å) and 5 more higher, though it can misrank them."]}, "run_times": {"this_property": ["The learned potential PET-OMat, relaxations of a supercell with an antisite pair (80 atoms, 10 defect positions): 45 s on 16 vCPUs (Intel Xeon).", "r²SCAN relaxation in a fixed cell, 3 runs (80 atoms, 6 k-points, 5 steps): 32 to 36 s each on 16 vCPUs (AMD EPYC), summing to 1.7 min.", "r²SCAN single point, 6 runs (80 atoms): from 26 s (6 k-points, spin-polarised) to 46 s (16 k-points) on 16 vCPUs (AMD EPYC), summing to 3.8 min.", "r²SCAN single point, 2 runs (20 atoms): 13 s (24 k-points) and 20 s (64 k-points) on 4 vCPUs (AMD EPYC).", "Together these used 1.7 vCPU-hours.", "Its runs, timed or not, include those on the perfect crystal."]}}